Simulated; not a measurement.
{"formula": "Y4SnGeN2", "space_group": "P-6m2", "property": "optical response and colour of a metal", "method": {"name": "r²SCAN", "program": "dft", "known_error": "In our tests on 21 metals, its reflectance near 633 nm missed the measured one by 4 percentage points in the median, but by 19 to 28 in copper, TiN and AuAl₂, and in an earlier test by 38 in VN."}, "notes": ["The spectrum is that of independent particles, without local fields or spin–orbit coupling. The free electrons' damping isn't calculated, but taken as 0.1 eV. The transitions between bands are smeared by 0.1 eV, and their lifetimes, which would smooth peaks and dips, are left out.", "The lowest plasmon is taken as the first energy at which ε₁ rises through zero with an ε₂ under 2, or under 5 if that zero is sharp. The strongest peak of energy loss can lie far higher. Over 8 eV ε₁ often grazes zero, so the plasmon can be many eV wide, and another zero could have counted. Its energy hasn't been tested against measurement."], "structure": {"cell": {"a": 3.543, "c": 14.726}, "sites": [["Y", "2g", 0, 0, 0.3501], ["Y", "2h", "1/3", "2/3", 0.1698], ["Sn", "1a", 0, 0, 0], ["Ge", "1d", "1/3", "2/3", 0.5], ["N", "2i", "2/3", "1/3", 0.2582]], "relaxed_in": "r²SCAN", "starting_structure": "a calculated one from the Open Quantum Materials Database"}, "values": {"unscreened_plasma_energy_of_free_electrons_eV": 3.69, "least_unscreened_plasma_energy_over_polarisations_eV": 1.21, "polarisation_of_plasmon_and_onset": "across c", "lowest_plasmon_eV": 8.27, "interband_onset_eV": null, "reflectance_percent": {"450 nm": 54, "550 nm": 53, "633 nm": 55, "650 nm": 55}, "permittivity_at_633_nm": {"ε1": -2.3, "ε2": 12}, "interband_ε2": {"0.5 eV": 31, "0.75 eV": 26, "1 eV": 25, "1.25 eV": 28, "1.5 eV": 22, "2 eV": 11, "3 eV": 8.1, "5 eV": 6.1}, "plasmonic_quality_−ε1/ε2_at_633_nm": 0.19, "colour_CIELAB": {"L*": 78, "a*": -1, "b*": 0, "C*": 1}, "sunlight_absorbed_by_an_opaque_piece_percent": 45, "daylight_through_a_10_nm_film_percent": 30, "width_of_hyperbolic_range_eV": 0.0, "absorption_of_a_small_sphere_in_water_um2_per_um3": {"400 to 700 nm": 22, "700 to 1350 nm": 5.1}, "mean_interband_ε2_from_800_to_2500_nm": 26}, "ground_state": {"method": "r²SCAN", "program": "dft", "energy_above_hull_meV_per_atom": 144, "magnetic_order": "none"}, "notes_on_the_results": {"notes": ["A reflectance is a flat surface's at normal incidence, and the colour is that of its mirror reflection in daylight. They and ε are means over polarisations. The film is free-standing, and the sunlight is AM1.5G. The sphere is far smaller than the wavelength, and a value for a range is a mean over photon energy.", "The crystal is so anisotropic that the film is calculated from the whole tensor of ε, and not from its mean. The film's value is the daylight that passes through flat grains which are much wider than the wavelength, averaged over all their orientations, for unpolarised light that falls face on. A single crystal 10 nm thick would pass 27 to 33%, depending on its orientation. A film whose grains are far smaller than its thickness would pass 31%, by Bruggeman's effective medium. We haven't tested either model of the grains against a measured film, and grains of a size between them can give a value outside both.", "The free electrons' plasma energy is 3.69 eV (4.4 across c and 1.2 along c). The plasmon is given for light polarised across c, where the crystal conducts best. That polarisation's ε₁ first rises through zero at 0.94 eV, but with an ε₂ of 32 that is too damped to count as a plasmon. The lowest zero that is sharp, or has little loss, is the plasmon at 8.27 eV.", "Up to 8 eV, the mean ε₂ of the transitions between bands has local peaks of 6.8 at 4.8 eV and 7.0 at 6.9 eV. For light polarised across c, the ε₂ of the transitions between bands is already over 1 at 0.3 eV, the lowest energy that is looked at, so no onset is given. A clear window, in which it stays under 1 just above the plasmon, is looked for only where the plasmon lies under 5 eV.", "At 633 nm, by axis, ε is −9.3 + 14i across c and 12 + 7.3i along c. Depending on the polarisation, it reflects 64% across c and 35% along c, a contrast of 29 points.", "Between 0.5 and 5 eV, a small sphere of it in water absorbs with its most prominent peak at 3.60 eV, where its cross-section for each volume is 54 μm² per μm³ and ε is −0.79 + 4.8i for the polarisation that absorbs most. The sphere's plasmon needs ε₁ near −3.5 and a small ε₂.", "From 1.15 eV to 3.97 eV, ε₁ is negative for one polarisation and positive for another, and that is the widest of several such stretches. But to count as hyperbolic it has to be larger in size than ε₂ in both, and no such range is 0.05 eV wide. Within that stretch it comes nearest at 2.51 eV, where ε is −6.6 + 9.6i across c and 13 + 18i along c."]}, "run_times": {"this_property": ["r²SCAN single point with independent-particle optics (8 atoms, 432 k-points, 109 bands, k·p interpolation between the k-points): 54 s on 4 vCPUs (Intel Xeon)."]}}